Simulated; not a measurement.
{"material": "amorphous SiO₂/largely crystalline HfO₂ with an oxide layer of 50% La and 50% Li", "family": "dipole layers between amorphous silica and largely crystalline hafnia", "design": {"dopant": "La", "codopant": "Li", "share": 50}, "added_cations_1e14_per_cm2": {"La": 3.63, "Li": 3.63}, "method": "Learned potentials made this structure. NEP89 quenched the two films, and PET-MAD relaxed them, and then, with every mass set to 25 u, melted the middle of the stack at 5000 K, held it at 3200 K for 4.5 ps, cooled it to 1400 K in 9 ps and then to 100 K, and relaxed it. r²SCAN at 500 eV (PAW, Γ point, dipole correction) then relaxed it for up to 12 steps, towards 0.12 eV/Å. Atoms tagged 0 stayed where the potentials put them, and those tagged 2 moved as one body. The undoped stacks' and crystalline oxides' values were calculated beforehand in the DFT code, with the same PAW files. A threshold shift is the vacuum step of a blank, which is the same stack with a layer of HfO₂, less this stack's.", "check_against_measurements": "This method missed its check: for six elements, differences between mean shifts were 0.32 V off, where 0.25 was allowed and predicting no change gives 0.44. That supports a large change's direction, and not its size. The other quantities are unchecked. No measured shift was compared for Li.", "limits": "There is no silicon channel, gate metal or fixed charge, and the layer was put at the interface by hand. The potentials have no explicit long-range electrostatics. PET-MAD's energies favour large dipoles more than r²SCAN's do, so it probably exaggerates differences between layers. The slab's free faces can set its gap. The melt's height is fixed by an assumed volume for each oxide, which the added thickness mostly repeats.", "note": "This is one small glass. Its step scatters from glass to glass by 0.6 to 1.2 V, depending on the layer, so only the mean of many is a prediction. A state's shares are as the DFT code divides it among the atoms, and another division would give other shares.", "zero_of_the_shifts": "The blank only adds HfO₂ to HfO₂, which should shift nothing, yet its vacuum step lies 0.26 ± 0.05 V from that of the stack with no layer, for an unknown cause. So the zero of these shifts is unsure by about that much, and those from the blank were mostly more negative than the measured ones.", "threshold_shift_of_all_cells_V": {"mean": -0.989, "standard_error": 0.079, "cells": 128, "mean_from_the_stack_with_no_layer": -0.724}, "r2SCAN": {"vacuum_step_hafnia_less_silica_eV": -1.541, "slab_gap_eV": 3.251, "highest_filled_state_shares": {"Si": 0.04, "O": 0.93, "Hf": 0.0, "Li": 0.02, "La": 0.01}, "lowest_empty_state_shares": {"Si": 0.0, "O": 0.06, "Hf": 0.02, "Li": 0.0, "La": 0.92}, "threshold_shift_V": 0.015, "largest_force_left_eV_per_angstrom": 0.102, "dopants": {"La": {"effective_coordination_number": 5.44, "oxygen_bond_angstrom": 2.457, "share_of_its_oxygens_on_Si": 0.62, "share_of_its_oxygens_on_Hf": 0.52}, "Li": {"effective_coordination_number": 3.53, "oxygen_bond_angstrom": 1.934, "share_of_its_oxygens_on_Si": 0.89, "share_of_its_oxygens_on_Hf": 0.22}}, "Si_O_Si_bridges": 39, "oxygens_on_one_Si": 18, "O_O_bonds": 0}, "structure_from_the_learned_potentials": {"cell_angstrom": [10.5, 10.5, 29.0], "elements": "Si Si O O Si O Si O Si Si O O O O O O Si O O Si O O Si O O O O O Si O O O O Si O O Si Si O O Si O Si Si O O Si Si O O O O O O Si O O O O O O O Si O O Si O Si Si O O Si O O O Hf Hf O Hf Hf O Hf Hf O O O O O O Hf O O O O O O O O O Hf Hf O O O Hf Hf O O O Hf O O O O Hf O Hf O O Hf Hf O Hf Hf Hf Hf O O O O O Hf O Hf O O O O O Hf O O O Hf O Li Li La Li O La O O La Li La O O O O", "tags": "1010111100011110001000011011000000011001111000111010100111000110000100011122122211121221221112212221211211121222212111221211212111222211212111221111111111111111", "positions_angstrom": [[0.162, 2.552, 15.056], [3.743, 7.962, 6.45], [2.123, 9.428, 13.685], [6.683, 7.696, 8.345], [1.279, 8.461, 14.627], [1.259, 7.738, 9.831], [6.664, 6.799, 12.436], [2.718, 5.617, 9.503], [7.82, 4.75, 7.503], [2.595, 2.684, 7.779], [5.491, 1.182, 6.616], [4.818, 0.123, 13.437], [6.964, 5.295, 13.038], [7.442, 0.694, 13.03], [5.899, 10.325, 11.006], [7.615, 5.301, 9.021], [2.109, 6.927, 8.759], [10.08, 1.79, 8.616], [6.373, 6.711, 10.805], [6.416, 6.373, 9.229], [4.412, 10.348, 8.578], [3.906, 3.559, 8.099], [4.159, 0.345, 7.042], [8.12, 7.567, 12.768], [5.541, 7.625, 13.173], [9.396, 4.462, 7.34], [3.223, 2.782, 12.718], [4.043, 1.485, 10.572], [6.806, 7.455, 6.733], [1.114, 6.364, 7.627], [6.284, 1.548, 9.113], [2.072, 2.208, 9.216], [2.573, 7.153, 5.598], [4.028, 4.717, 9.22], [5.128, 5.672, 8.567], [0.906, 1.914, 13.787], [0.006, 8.76, 9.686], [6.64, 1.864, 7.547], [7.368, 5.939, 6.478], [8.192, 0.41, 17.694], [3.402, 7.204, 15.995], [1.365, 2.573, 16.157], [9.452, 8.451, 12.764], [9.496, 8.738, 6.805], [3.752, 9.564, 6.15], [1.523, 3.654, 7.106], [5.953, 0.632, 12.443], [0.713, 1.352, 9.694], [4.462, 4.093, 10.655], [0.493, 5.216, 5.41], [0.963, 9.228, 16.043], [6.892, 3.44, 7.27], [0.376, 1.706, 11.185], [9.544, 8.254, 8.366], [1.056, 6.641, 6.035], [0.007, 7.662, 13.828], [9.84, 8.693, 11.183], [0.708, 10.206, 9.471], [3.296, 7.754, 8.014], [2.926, 1.389, 6.889], [8.011, 1.134, 7.15], [1.961, 7.023, 15.202], [4.125, 4.286, 16.612], [10.473, 7.84, 5.853], [5.292, 7.533, 6.117], [9.605, 1.288, 7.122], [10.063, 10.273, 6.74], [5.156, 0.614, 9.794], [0.107, 3.94, 6.402], [7.954, 8.522, 6.263], [10.096, 2.412, 6.013], [4.295, 2.755, 11.555], [3.102, 9.235, 19.422], [5.662, 7.54, 17.936], [1.83, 4.075, 21.773], [8.55, 0.574, 23.155], [8.129, 0.229, 14.905], [4.548, 7.579, 21.58], [3.303, 0.576, 23.164], [5.964, 2.325, 22.054], [5.712, 5.778, 19.933], [1.525, 9.398, 17.995], [1.654, 2.203, 18.107], [9.8, 4.078, 21.569], [0.492, 2.474, 19.853], [9.799, 0.576, 21.573], [4.599, 2.329, 23.531], [5.628, 9.289, 19.906], [4.549, 0.579, 21.577], [0.716, 5.826, 22.055], [5.546, 0.346, 17.853], [2.815, 0.561, 17.728], [2.871, 4.205, 17.733], [9.798, 7.577, 21.57], [1.829, 7.578, 21.774], [8.463, 2.48, 19.252], [9.847, 2.328, 23.529], [7.407, 9.327, 23.578], [7.406, 5.822, 23.584], [6.942, 9.307, 17.925], [5.964, 9.326, 22.057], [3.17, 5.841, 19.75], [7.846, 4.832, 16.814], [2.156, 2.326, 23.59], [9.501, 7.6, 19.444], [9.358, 0.582, 19.372], [0.379, 7.375, 17.915], [2.157, 9.326, 23.589], [8.324, 9.275, 19.573], [3.301, 7.576, 23.166], [7.078, 0.576, 21.763], [4.549, 4.083, 21.579], [1.829, 0.576, 21.776], [0.381, 9.237, 19.79], [0.716, 2.325, 22.058], [3.158, 2.329, 19.51], [6.914, 5.948, 18.205], [0.2, 4.484, 17.824], [9.848, 9.322, 23.529], [8.553, 7.572, 23.156], [9.61, 4.065, 19.513], [7.406, 2.323, 23.578], [4.294, 0.502, 19.368], [4.336, 7.612, 19.469], [0.715, 9.325, 22.058], [1.662, 5.847, 18.425], [7.079, 4.076, 21.764], [4.094, 5.715, 15.876], [8.407, 5.724, 19.573], [5.344, 4.419, 17.773], [7.076, 7.574, 21.771], [3.301, 4.076, 23.165], [9.848, 5.823, 23.526], [8.552, 4.073, 23.154], [0.444, 5.853, 20.006], [6.941, 1.906, 15.23], [4.598, 5.826, 23.541], [5.63, 2.4, 19.857], [2.156, 5.826, 23.585], [4.316, 4.011, 19.575], [9.452, 9.859, 13.559], [8.236, 7.466, 17.727], [4.6, 9.328, 23.535], [5.962, 5.823, 22.062], [5.773, 2.318, 12.194], [1.411, 2.785, 12.228], [0.188, 0.577, 12.643], [9.623, 5.972, 15.952], [5.864, 8.369, 14.84], [2.944, 7.358, 17.617], [6.821, 2.342, 17.423], [0.351, 0.604, 18.06], [9.492, 1.54, 15.501], [7.63, 3.305, 13.575], [4.039, 8.79, 13.398], [3.082, 1.186, 14.58], [9.922, 4.001, 14.751], [4.165, 8.47, 15.503], [7.186, 9.276, 15.868], [4.327, 2.934, 15.849]]}, "structure_after_r2SCAN": {"cell_angstrom": [10.5, 10.5, 29.0], "elements": "Si Si O O Si O Si O Si Si O O O O O O Si O O Si O O Si O O O O O Si O O O O Si O O Si Si O O Si O Si Si O O Si Si O O O O O O Si O O O O O O O Si O O Si O Si Si O O Si O O O Hf Hf O Hf Hf O Hf Hf O O O O O O Hf O O O O O O O O O Hf Hf O O O Hf Hf O O O Hf O O O O Hf O Hf O O Hf Hf O Hf Hf Hf Hf O O O O O Hf O Hf O O O O O Hf O O O Hf O Li Li La Li O La O O La Li La O O O O", "tags": "1010111100011110001000011011000000011001111000111010100111000110000100011122122211121221221112212221211211121222212111221211212111222211212111221111111111111111", "positions_angstrom": [[0.318, 2.603, 14.672], [3.743, 7.962, 6.45], [1.964, 9.369, 13.117], [6.683, 7.696, 8.345], [1.192, 8.569, 14.257], [1.253, 7.745, 9.824], [6.668, 6.88, 12.433], [2.719, 5.617, 9.507], [7.82, 4.75, 7.503], [2.595, 2.684, 7.779], [5.491, 1.182, 6.616], [4.969, 0.101, 13.385], [7.346, 5.501, 13.101], [7.578, 0.688, 12.789], [5.893, 10.269, 10.938], [7.615, 5.301, 9.021], [2.109, 6.927, 8.759], [10.08, 1.79, 8.616], [6.401, 6.654, 10.813], [6.416, 6.373, 9.229], [4.412, 10.348, 8.578], [3.906, 3.559, 8.099], [4.159, 0.345, 7.042], [7.908, 7.964, 12.664], [5.394, 7.521, 13.097], [9.396, 4.462, 7.34], [3.323, 2.803, 12.713], [4.026, 1.469, 10.548], [6.806, 7.455, 6.733], [1.114, 6.364, 7.627], [6.284, 1.548, 9.113], [2.072, 2.208, 9.216], [2.573, 7.153, 5.598], [4.028, 4.717, 9.22], [5.128, 5.672, 8.567], [1.112, 1.732, 13.599], [0.023, 8.786, 9.64], [6.64, 1.864, 7.547], [7.368, 5.939, 6.478], [8.1, 0.686, 17.118], [3.341, 7.405, 15.575], [1.507, 2.943, 15.72], [9.348, 8.635, 12.644], [9.496, 8.738, 6.805], [3.752, 9.564, 6.15], [1.523, 3.654, 7.106], [6.051, 0.614, 12.34], [0.719, 1.349, 9.672], [4.508, 4.087, 10.632], [0.493, 5.216, 5.41], [1.065, 9.526, 15.585], [6.892, 3.44, 7.27], [0.334, 1.716, 11.149], [9.544, 8.254, 8.366], [1.056, 6.641, 6.035], [-0.163, 7.697, 13.641], [9.781, 8.783, 11.084], [0.767, 10.213, 9.425], [3.296, 7.754, 8.014], [2.926, 1.389, 6.889], [8.011, 1.134, 7.15], [1.856, 7.152, 14.879], [4.106, 4.554, 16.16], [10.473, 7.84, 5.853], [5.292, 7.533, 6.117], [9.605, 1.288, 7.122], [10.063, 10.273, 6.74], [5.149, 0.608, 9.777], [0.107, 3.94, 6.402], [7.954, 8.522, 6.263], [10.096, 2.412, 6.013], [4.332, 2.74, 11.516], [2.936, 9.539, 18.917], [5.559, 7.842, 17.491], [1.585, 4.397, 21.275], [8.304, 0.896, 22.657], [8.258, 0.47, 14.743], [4.303, 7.902, 21.081], [3.058, 0.898, 22.666], [5.718, 2.648, 21.556], [5.505, 6.114, 19.457], [1.382, 9.726, 17.576], [1.477, 2.581, 17.692], [9.555, 4.4, 21.07], [0.233, 2.817, 19.38], [9.554, 0.899, 21.074], [4.354, 2.652, 23.033], [5.425, 9.62, 19.416], [4.303, 0.902, 21.078], [0.471, 6.148, 21.556], [5.41, 0.648, 17.343], [2.706, 0.91, 17.238], [2.855, 4.541, 17.271], [9.552, 7.9, 21.071], [1.584, 7.9, 21.276], [8.247, 2.731, 18.819], [9.602, 2.651, 23.031], [7.162, 9.649, 23.08], [7.161, 6.144, 23.085], [6.789, 9.593, 17.458], [5.718, 9.648, 21.558], [2.962, 6.133, 19.338], [8.049, 4.892, 16.899], [1.911, 2.649, 23.092], [9.364, 7.921, 18.957], [9.198, 0.902, 18.892], [0.338, 7.753, 17.503], [1.912, 9.649, 23.091], [8.152, 9.605, 19.076], [3.056, 7.898, 22.668], [6.833, 0.898, 21.265], [4.304, 4.406, 21.081], [1.583, 0.898, 21.278], [0.188, 9.579, 19.353], [0.471, 2.648, 21.56], [2.944, 2.67, 19.072], [6.826, 6.254, 17.849], [0.21, 4.649, 17.367], [9.603, 9.645, 23.031], [8.307, 7.895, 22.657], [9.343, 4.395, 18.934], [7.16, 2.646, 23.08], [4.141, 0.839, 18.858], [4.176, 7.908, 18.974], [0.47, 9.648, 21.559], [1.526, 6.144, 17.963], [6.834, 4.398, 21.266], [4.072, 5.945, 15.354], [8.204, 6.112, 19.291], [5.319, 4.768, 17.312], [6.83, 7.896, 21.273], [3.056, 4.398, 22.667], [9.602, 6.146, 23.028], [8.306, 4.396, 22.656], [0.223, 6.141, 19.484], [7.263, 2.318, 14.714], [4.353, 6.149, 23.042], [5.415, 2.694, 19.342], [1.91, 6.149, 23.087], [4.157, 4.336, 19.073], [9.584, 9.992, 13.485], [8.124, 7.725, 17.276], [4.355, 9.651, 23.037], [5.716, 6.146, 21.564], [5.844, 2.284, 12.031], [1.556, 2.703, 12.107], [0.6, 0.343, 12.489], [9.497, 5.873, 15.318], [5.676, 8.876, 14.385], [2.932, 7.531, 17.189], [6.698, 2.659, 16.912], [0.258, 0.925, 17.648], [9.702, 1.698, 15.342], [7.909, 3.313, 12.817], [3.896, 8.757, 12.992], [3.178, 1.121, 14.594], [10.04, 3.98, 14.13], [3.957, 8.763, 15.096], [7.061, 9.548, 15.45], [4.42, 3.129, 15.564]]}, "run_times": ["melt and quench of 2 cells with the learned potential PET-MAD, 64 runs (160 atoms): 3,018 to 5,734 s each on 4 vCPUs (AMD EPYC, Intel Xeon).", "r²SCAN relaxation, 128 runs (160 atoms): 147 to 932 s each on 16 vCPUs (AMD EPYC, Intel Xeon).", "HSE06 single point, 4 runs (160 atoms): 391 to 880 s each on 16 vCPUs (AMD EPYC, Intel Xeon)."]}